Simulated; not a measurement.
{"formula": "Li2P2Se6", "space_group": "C2/m", "property": "orbital make-up of the electronic states", "method": {"name": "r²SCAN, with Löwdin's projections of the states", "program": "our DFT code", "known_error": "In our tests on 61 crystals, our DFT code and VASP agreed within 0.05 eV on a centre and 1 point on a share nine times in ten, but another choice of orbitals often changes a share by 10 to 60% of itself, and typically moves a centre by 0.1 eV, or by 0.3 for an early metal's d and 0.7 for a metal's p."}, "notes": ["Our DFT code projects the states on free atoms' orbitals, made orthogonal by Löwdin's method, and our own script averages over energy, so counts and shares are approximate.", "A shell's centre is the mean energy of the middle 80% of its filled states, over all its element's atoms, and its marks are the means around their 10% and 90% points. Its count includes its share of the bonds, so a formally empty shell has one too.", "Energies are from the valence-band top, and states are counted down to −17 eV. A shell may have gaps between its marks, so its centre is a mean and needn't be a level. Weight in a distant band can pull a mark far out, and the centre too.", "The shares of the highest filled and the lowest empty state are means over any states that are degenerate with them. Those within 0.3 eV can differ, since a flatter band nearby can outweigh that state.", "The rest of the states lies in shells that aren't named, such as most elements' outer s, or in no orbital, as between the atoms. Most metals' empty p shells aren't projected on, so their neighbours' counts and shares take in part of that weight.", "These states are calculated without spin–orbit coupling, which would split Se 4p.", "The remaining notes are on the crystal's structure and ground state.", "The gap in r²SCAN is typically 20 to 30% too narrow, by our tests."], "values": {"filled_shells": {"P 3p": {"electrons_per_atom": 3.0, "centre_eV": null, "lower_mark_eV": null, "upper_mark_eV": -3.3}, "Se 4p": {"electrons_per_atom": 4.5, "centre_eV": -2.4, "lower_mark_eV": -6.2, "upper_mark_eV": -0.6}}, "shares_within_0.3_eV_of_the_valence_band_top_percent": {"Se 4p": 97, "P 3p": 1, "the rest": 2}, "shares_within_0.3_eV_of_the_conduction_band_bottom_percent": {"Se 4p": 60, "P 3p": 17, "the rest": 24}, "shares_of_the_highest_filled_state_percent": {"Se 4p": 99, "the rest": 1}, "shares_of_the_lowest_empty_state_percent": {"Se 4p": 60, "P 3p": 17, "the rest": 22}}, "structure": {"cell": {"a": 11.567, "b": 7.408, "c": 6.788, "beta": 123.65}, "sites": [["Li", "4g", 0, 0.2372, 0], ["P", "4i", 0.1555, 0, 0.5782], ["Se", "4h", 0, 0.2283, 0.5], ["Se", "4i", 0.2058, 0, 0.3129], ["Se", "4i", 0.3229, 0, 0.9442]], "relaxed_in": "r²SCAN", "starting_structure": "a calculated one, made by putting other elements into a structure from the Materials Project or the Crystallography Open Database and relaxing it with the learned potential PET-OMat"}, "ground_state": {"method": "r²SCAN", "program": "our DFT code", "energy_above_hull_meV_per_atom": 31, "magnetic_order": "none"}, "notes_on_the_results": {"notes": ["Part of P 3p lies far down, among the s bands, which pull its lower mark down to −13.3 eV, and can pull its centre too, which comes out at −6.46 eV, so neither is given as a value."]}, "run_times": {"this_property": ["Our DFT code, r²SCAN single point with density of states (10 atoms, 5×5×5 k-mesh, 10×10×10 k-mesh for the density of states): 26 s on 16 vCPUs (Intel Xeon)."]}}